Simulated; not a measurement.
{"formula": "Ni8RuPt2", "space_group": "P-1", "property": "magnetic ground state among collinear orders", "method": {"name": "r²SCAN", "program": "dft", "known_error": "On metals of V to Ni other than oxides and halides in our tests, it told rightly whether a magnet has a net moment or is an antiferromagnet in 82 of 96, made strong magnets' net moments 14% too large on average, and gave moments to 13 of 22 that have no magnetic order. Its competing phases and elements may have used any of our builds. Put on one zero, their energies agreed within 0.13 meV per atom in nine of ten, but about one magnetic run in fifty ended in another state."}, "notes": ["The moments are spins alone, and a site's is that within a sphere whose radius is about 0.4 of its atom's shortest bond.", "A label such as Ni1 counts that element's sites, in the structure's order.", "The values with spin–orbit coupling rest on a further run, with no atom moved and the spins started along c. All the others leave it out.", "Moments that are too large can reverse the polarisation's sign, as they do in iron.", "In our tests r²SCAN made most magnetic metals' net moments too large, a few by over half. A weak moment can be several times too large, and even a large one may not be real.", "The magnetic orders were compared without spin–orbit coupling, which is strong on Ru, and can change which is lowest."], "caution": "Some of these results are doubtful; see the notes after them.", "values": {"magnetic_order": "ferromagnetic", "kind_of_order_is_decided_in_this_method": true, "net_moment_μB_per_formula_unit": 8.64, "magnetisation_T": 0.77, "site_moments_μB": {"Ni1": 0.86, "Ni2": 0.86, "Ni3": 0.9, "Ni4": 0.86, "Ru": 1.42, "Pt": 0.4}, "spin_polarisation_at_fermi_level_percent": -63, "with_spin_orbit": {"sizes_of_spin_moments_μB": {"Ni": 0.86, "Ru": 1.41, "Pt": 0.39}, "net_spin_moment_μB_per_formula_unit": 8.53}, "without_it_on_the_same_k_points": {"sizes_of_spin_moments_μB": {"Ni": 0.87, "Ru": 1.44, "Pt": 0.4}, "net_spin_moment_μB_per_formula_unit": 8.69}, "list_of_orders": [{"order": "parallel spins", "energy_meV_per_magnetic_atom": 0}, {"order": "spins opposed in all of the Ni3–Ni3 pairs at 2.47 Å, none of the Ni1–Ni4 pairs at 2.54 Å, none of the Ni1–Ni1 pairs at 2.55 Å and none of the Ni4–Ru pairs at 2.56 Å", "energy_meV_per_magnetic_atom": 53}, {"order": "spins opposed in none of the Ni3–Ni3 pairs at 2.47 Å, half of the Ni1–Ni4 pairs at 2.54 Å, none of the Ni1–Ni1 pairs at 2.55 Å and half of the Ni4–Ru pairs at 2.56 Å (0.2 to 0.8 μB on Ni and 1.0 μB on Ru)", "energy_meV_per_magnetic_atom": 60}]}, "structure": {"cell": {"a": 4.428, "b": 4.427, "c": 6.796, "alpha": 96.38, "beta": 90.71, "gamma": 99.25}, "sites": [["Ni", "2i", 0.0895, 0.5423, 0.1819], ["Ni", "2i", 0.1803, 0.0982, 0.3642], ["Ni", "2i", 0.2625, 0.6325, 0.5459], ["Ni", "2i", 0.4553, 0.7251, 0.9067], ["Ru", "1a", 0, 0, 0], ["Pt", "2i", 0.3702, 0.185, 0.7234]], "relaxed_in": "r²SCAN", "starting_structure": "a calculated one from the Alexandria database"}, "ground_state": {"method": "r²SCAN", "program": "dft", "energy_above_hull_meV_per_atom": 49}, "notes_on_the_results": {"notes": ["By their coarse meshes of k-points, the list's energies can be several meV off.", "The polarisation is averaged over about 0.1 eV, and is negative since it favours the minority spin.", "This is the lowest state found from 43 collinear starts. The list's distances and energies, per Ni or Ru atom, are from rougher runs with fewer k-points, on the structure relaxed from parallel spins. With the two compared states relaxed and with the full k-points, the best other state lies 51 meV per Ni or Ru atom higher. The list leaves out further states, from +65 up."]}}